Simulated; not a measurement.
{"material": "Nb(110) on PbO(001) (litharge structure)", "family": "metal films on ceramics with which they would react", "design": {"metal": "Nb(110)", "substrate": "PbO(001)"}, "interface": "Nb(110) on PbO(001) (litharge structure)", "metal_structure": "bcc", "model": "A clean film on a clean face, at 0 K. It is strained to a common cell with at least six of its atoms to a layer, and never to a smaller one or a multiple of that, even where the two lattices match, so it usually meets the face at many different sites. The work of adhesion is the work to part them, or twice the metal's surface energy if that is less. The contact angle follows from it by the Young–Dupré equation.", "method": "r²SCAN+rVV10 with PAW at 450 eV, in the DFT code. The learned potential PET-MAD searched for the face's reconstruction and the film's placing, and DFT relaxed the lowest that it found, with the ceramic's lower half held and the film's outer layers rigid. There is no dipole correction. Each material's crystal and surface energy, and an insulator's band edges, were calculated once beforehand, and aren't among this design's timed runs.", "check_against_measurements": {"summary": "This method failed its check. On 45 pairs that would react, changes in the work of adhesion were 1.3 J/m² from those of liquid drops, mostly read at second hand, where 0.45 was allowed and predicting none gives 0.94. Under half of the large changes had the right sign. The drops' works were divided by 0.78, for temperature. A real drop lies on the products of its reaction, while this film lies on the unreacted crystal. The angle was not scored, and the height and any barrier are unchecked.", "properties": {}}, "warnings": ["A barrier below about 1 eV may be no barrier at all, since r²SCAN's Fermi level stops near its own conduction edge, which lies up to 0.8 eV below HSE06's.", "There is no spin–orbit coupling, which weakens the bonds of metallic bismuth, and lowers the conduction edge of a compound of lead or bismuth."], "work_of_adhesion_J_per_m2": 0.8, "work_to_part_J_per_m2": 0.8, "work_to_part_before_sides_relax_J_per_m2": 0.84, "work_to_part_by_PET_MAD_J_per_m2": 0.36, "given_back_as_sides_relax_J_per_m2": {"film": 0.02, "ceramic": 0.02}, "contact_angle_degrees": 133, "metal_surface_energy_J_per_m2": 2.48, "ceramic_surface_energy_mean_of_both_faces_J_per_m2": 0.19, "first_layer_above_highest_ceramic_atom_angstrom": 2.8, "first_layer_to_nearest_ceramic_atom": {"Nb–Pb": {"least_angstrom": 2.96, "mean_angstrom": 3.24, "film_atoms": 10, "film_atoms_near_the_least": 6, "near_means_within_angstrom": 0.35}, "Nb–O": {"least_angstrom": 3.89, "mean_angstrom": 4.19, "film_atoms": 10, "film_atoms_near_the_least": 6, "near_means_within_angstrom": 0.35}}, "in_the_top_angstrom_of_a_cell_of_the_bare_face": "1 Pb", "area_angstrom2": 79.2, "film_principal_strains": [0.0323, -0.0015], "angle_as_laid_between_film_shortest_in_plane_bond_and_face_shortest_repeat_degrees": 15.9, "k_mesh": [5, 2, 1], "electron_barrier_with_HSE06_edges_eV": 0.57, "ceramic_HSE06_gap_on_its_mesh_eV": 1.89, "barrier_range_over_the_middle_atoms_eV": 0.16, "barrier_definition": "The bulk's HSE06 conduction edge, lined up on the electrostatic potential at the slab's middle atoms, less the slab's r²SCAN+rVV10 Fermi level. The range is the span of those atoms' line-ups. That span is between single sites of a thin, relaxed slab, and isn't the mean's error. In 173 test designs the innermost atoms alone moved the mean by at most about 0.25 eV.", "bulk_HSE06_and_r2SCAN_edges_seconds_on_16_CPUs": 52, "crystals": ["PbO is indexed in P4/nmm, with a = 3.979 Å, c = 5.008 Å, as DFT relaxed it. It started from the Crystallography Open Database's entry 9012701, which PET-MAD relaxed first."], "structure_relaxed_by_PET_MAD": {"cell_angstrom": [[3.979, 3.979, 0.0], [-11.937, 7.958, 0.0], [0.0, 0.0, 28.61]], "elements": ["Pb", "Pb", "Pb", "Pb", "Pb", "O", "O", "O", "O", "O", "O", "O", "O", "O", "O", "Pb", "Pb", "Pb", "Pb", "Pb", "Pb", "Pb", "Pb", "Pb", "Pb", "O", "O", "O", "O", "O", "O", "O", "O", "O", "O", "Pb", "Pb", "Pb", "Pb", "Pb", "Nb", "Nb", "Nb", "Nb", "Nb", "Nb", "Nb", "Nb", "Nb", "Nb", "Nb", "Nb", "Nb", "Nb", "Nb", "Nb", "Nb", "Nb", "Nb", "Nb", "Nb", "Nb", "Nb", "Nb", "Nb", "Nb", "Nb", "Nb", "Nb", "Nb", "Nb", "Nb", "Nb", "Nb", "Nb", "Nb", "Nb", "Nb", "Nb", "Nb"], "positions_angstrom": [[-7.959, 9.948, 5.5], [-3.98, 5.969, 5.5], [-7.959, 5.969, 5.5], [-0.001, 1.99, 5.5], [-0.001, 5.969, 5.5], [-7.96, 7.96, 6.695], [-3.981, 3.981, 6.695], [-3.981, 7.96, 6.695], [-0.002, 0.002, 6.695], [-0.002, 3.981, 6.695], [-5.97, 9.948, 6.697], [-1.992, 5.97, 6.697], [-5.97, 5.97, 6.697], [1.987, 1.991, 6.697], [-1.992, 1.991, 6.697], [-5.968, 7.958, 7.889], [-1.99, 3.979, 7.889], [-5.968, 3.979, 7.889], [-9.947, 7.958, 7.889], [1.989, 3.979, 7.889], [-8.026, 9.89, 10.92], [-3.912, 5.992, 10.843], [-8.002, 5.987, 10.842], [-0.007, 1.993, 10.924], [0.086, 6.054, 10.928], [-8.036, 7.91, 12.172], [-3.876, 4.069, 12.17], [-3.967, 7.979, 11.992], [3.902, 3.93, 12.061], [0.069, 4.041, 12.048], [-6.027, 9.89, 12.062], [-1.911, 6.073, 12.071], [-5.957, 5.992, 11.936], [1.928, 1.945, 12.176], [-1.933, 2.043, 12.211], [-5.948, 7.919, 13.226], [-1.915, 4.074, 13.305], [-1.989, 8.04, 13.224], [-10.007, 7.896, 13.301], [1.987, 3.98, 13.296], [2.419, 5.432, 16.144], [5.582, 6.662, 16.127], [0.011, 6.992, 16.256], [3.203, 8.192, 16.156], [-2.37, 8.621, 16.164], [0.776, 9.856, 16.235], [-4.714, 10.19, 16.23], [-1.574, 11.42, 16.17], [-7.145, 11.85, 16.156], [-3.95, 13.04, 16.248], [4.022, 6.05, 18.424], [3.214, 3.279, 18.427], [1.64, 7.625, 18.419], [0.86, 4.843, 18.426], [-0.743, 9.243, 18.437], [-1.543, 6.441, 18.42], [-3.147, 10.821, 18.439], [-3.934, 8.044, 18.457], [-5.528, 12.437, 18.415], [-6.324, 9.644, 18.418], [2.444, 5.463, 20.78], [5.627, 6.656, 20.78], [0.057, 7.054, 20.78], [3.24, 8.248, 20.78], [-2.33, 8.646, 20.78], [0.853, 9.84, 20.78], [-4.718, 10.238, 20.78], [-1.535, 11.431, 20.78], [-7.105, 11.829, 20.78], [-3.922, 13.023, 20.78], [4.036, 6.06, 23.11], [3.24, 3.274, 23.11], [1.648, 7.651, 23.11], [0.853, 4.866, 23.11], [-0.739, 9.243, 23.11], [-1.535, 6.458, 23.11], [-3.126, 10.834, 23.11], [-3.922, 8.049, 23.11], [-5.514, 12.426, 23.11], [-6.309, 9.641, 23.11]]}, "structure_relaxed_by_DFT": {"cell_angstrom": [[3.979, 3.979, 0.0], [-11.937, 7.958, 0.0], [0.0, 0.0, 28.61]], "elements": ["Pb", "Pb", "Pb", "Pb", "Pb", "O", "O", "O", "O", "O", "O", "O", "O", "O", "O", "Pb", "Pb", "Pb", "Pb", "Pb", "Pb", "Pb", "Pb", "Pb", "Pb", "O", "O", "O", "O", "O", "O", "O", "O", "O", "O", "Pb", "Pb", "Pb", "Pb", "Pb", "Nb", "Nb", "Nb", "Nb", "Nb", "Nb", "Nb", "Nb", "Nb", "Nb", "Nb", "Nb", "Nb", "Nb", "Nb", "Nb", "Nb", "Nb", "Nb", "Nb", "Nb", "Nb", "Nb", "Nb", "Nb", "Nb", "Nb", "Nb", "Nb", "Nb", "Nb", "Nb", "Nb", "Nb", "Nb", "Nb", "Nb", "Nb", "Nb", "Nb"], "positions_angstrom": [[-7.959, 9.948, 5.5], [-3.98, 5.969, 5.5], [-7.959, 5.969, 5.5], [-0.001, 1.99, 5.5], [-0.001, 5.969, 5.5], [-7.96, 7.96, 6.695], [-3.981, 3.981, 6.695], [-3.981, 7.96, 6.695], [-0.002, 0.002, 6.695], [-0.002, 3.981, 6.695], [-5.97, 9.948, 6.697], [-1.992, 5.97, 6.697], [-5.97, 5.97, 6.697], [1.987, 1.991, 6.697], [-1.992, 1.991, 6.697], [-5.968, 7.958, 7.889], [-1.99, 3.979, 7.889], [-5.968, 3.979, 7.889], [-9.947, 7.958, 7.889], [1.989, 3.979, 7.889], [-8.076, 9.816, 10.777], [-3.89, 6.011, 10.745], [-8.003, 5.947, 10.738], [-0.029, 1.966, 10.791], [0.137, 6.094, 10.805], [-8.072, 7.849, 12.056], [-3.813, 4.108, 12.061], [-3.96, 7.971, 11.919], [3.856, 3.87, 11.879], [0.087, 4.049, 11.866], [-6.064, 9.824, 11.895], [-1.858, 6.128, 11.922], [-5.945, 5.977, 11.841], [1.883, 1.876, 12.041], [-1.906, 2.051, 12.122], [-5.97, 7.9, 13.13], [-1.848, 4.112, 13.18], [-1.956, 8.044, 13.134], [-10.076, 7.822, 13.159], [1.972, 3.941, 13.162], [2.378, 5.458, 15.958], [5.678, 6.672, 15.964], [0.005, 7.039, 16.002], [3.119, 8.19, 15.987], [-2.359, 8.654, 16.006], [0.806, 9.824, 15.938], [-4.705, 10.234, 15.944], [-1.543, 11.409, 16.018], [-7.007, 11.893, 15.997], [-3.909, 13.028, 16.002], [4.016, 6.056, 18.172], [3.228, 3.282, 18.186], [1.604, 7.626, 18.192], [0.842, 4.854, 18.189], [-0.746, 9.242, 18.191], [-1.572, 6.434, 18.158], [-3.156, 10.82, 18.193], [-3.938, 8.042, 18.217], [-5.501, 12.445, 18.192], [-6.307, 9.652, 18.157], [2.427, 5.458, 20.498], [5.61, 6.651, 20.498], [0.039, 7.049, 20.498], [3.222, 8.243, 20.498], [-2.348, 8.641, 20.498], [0.835, 9.834, 20.498], [-4.735, 10.232, 20.498], [-1.552, 11.426, 20.498], [-7.123, 11.824, 20.498], [-3.94, 13.018, 20.498], [4.018, 6.054, 22.828], [3.222, 3.269, 22.828], [1.631, 7.646, 22.828], [0.835, 4.861, 22.828], [-0.756, 9.238, 22.828], [-1.552, 6.452, 22.828], [-3.144, 10.829, 22.828], [-3.94, 8.044, 22.828], [-5.531, 12.421, 22.828], [-6.327, 9.636, 22.828]]}, "notes_on_the_results": {"warnings": ["The ceramic's top, from which the height is taken, is at its highest Pb, and 0.25 Å above the bare face's. Of the atoms in its outer 1 Å, 5 of 5 Pb have risen by 0.20 to 0.25 Å and 4 of 4 O have risen by 0.30 to 0.39 Å.", "The ceramic itself would cleave for less than the work of adhesion, at 0.38 J/m².", "By PET-MAD's energies of known phases, these two would react, by 0.67 eV an atom. This is their contact before any new phase has grown."]}, "run_times": ["search of a film's placings with PET-MAD (80 atoms): 37 s on 16 vCPUs (AMD EPYC).", "r²SCAN+rVV10 relaxation of a slab, 5 runs (40 to 80 atoms): 33 to 239 s each on 16 vCPUs (AMD EPYC, Intel Xeon).", "r²SCAN+rVV10 levels of a slab (80 atoms): 60 s on 16 vCPUs (Intel Xeon)."]}